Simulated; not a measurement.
{"material": "amorphous SiO₂/largely crystalline HfO₂ with an oxide layer of 50% Ce and 50% W", "family": "dipole layers between amorphous silica and largely crystalline hafnia", "design": {"dopant": "Ce", "codopant": "W", "share": 50}, "added_cations_1e14_per_cm2": {"Ce": 3.63, "W": 3.63}, "method": "Learned potentials made this structure. NEP89 quenched the two films, and PET-MAD relaxed them, and then, with every mass set to 25 u, melted the middle of the stack at 5000 K, held it at 3200 K for 4.5 ps, cooled it to 1400 K in 9 ps and then to 100 K, and relaxed it. r²SCAN at 500 eV (PAW, Γ point, dipole correction) then relaxed it for up to 12 steps, towards 0.12 eV/Å. Atoms tagged 0 stayed where the potentials put them, and those tagged 2 moved as one body. The undoped stacks' and crystalline oxides' values were calculated beforehand in the DFT code, with the same PAW files. A threshold shift is the vacuum step of a blank, which is the same stack with a layer of HfO₂, less this stack's.", "check_against_measurements": "This method missed its check: for six elements, differences between mean shifts were 0.32 V off, where 0.25 was allowed and predicting no change gives 0.44. That supports a large change's direction, and not its size. The other quantities are unchecked. No measured shift was compared for Ce. No measured shift was compared for W.", "limits": "There is no silicon channel, gate metal or fixed charge, and the layer was put at the interface by hand. The potentials have no explicit long-range electrostatics. PET-MAD's energies favour large dipoles more than r²SCAN's do, so it probably exaggerates differences between layers. The slab's free faces can set its gap. The melt's height is fixed by an assumed volume for each oxide, which the added thickness mostly repeats.", "note": "This is one small glass. Its step scatters from glass to glass by 0.6 to 1.2 V, depending on the layer, so only the mean of many is a prediction. A state's shares are as the DFT code divides it among the atoms, and another division would give other shares.", "zero_of_the_shifts": "The blank only adds HfO₂ to HfO₂, which should shift nothing, yet its vacuum step lies 0.26 ± 0.05 V from that of the stack with no layer, for an unknown cause. So the zero of these shifts is unsure by about that much, and those from the blank were mostly more negative than the measured ones.", "threshold_shift_of_all_cells_V": {"mean": -0.465, "standard_error": 0.059, "cells": 124, "mean_from_the_stack_with_no_layer": -0.196}, "r2SCAN": {"vacuum_step_hafnia_less_silica_eV": -0.366, "slab_gap_eV": 0.373, "highest_filled_state_shares": {"O": 0.95, "Si": 0.0, "Hf": 0.05, "Ce": 0.0, "W": 0.0}, "lowest_empty_state_shares": {"O": 0.03, "Si": 0.0, "Hf": 0.0, "Ce": 0.96, "W": 0.0}, "threshold_shift_V": -1.0, "largest_force_left_eV_per_angstrom": 0.103, "dopants": {"Ce": {"effective_coordination_number": 5.11, "oxygen_bond_angstrom": 2.241, "share_of_its_oxygens_on_Si": 0.29, "share_of_its_oxygens_on_Hf": 0.33}, "W": {"effective_coordination_number": 4.55, "oxygen_bond_angstrom": 1.839, "share_of_its_oxygens_on_Si": 0.16, "share_of_its_oxygens_on_Hf": 0.37}}, "Si_O_Si_bridges": 43, "oxygens_on_one_Si": 10, "O_O_bonds": 0}, "structure_from_the_learned_potentials": {"cell_angstrom": [10.5, 10.5, 30.0], "elements": "O O O O O Si Si O Si Si Si Si O O O O O O Si O O O Si O Si Si O Si Si O O O O O O Si O O O O Si O O O O Si Si Si O O O Si Si Si O O O O O O O Si O O O Si O O Si Si O O Hf O O O Hf Hf O O O O Hf O O Hf O O Hf O Hf O O O Hf O O O O O Hf Hf O O O O O O O Hf O O O O O O O Hf Hf Hf Hf O O O O O Hf O O Hf Hf O O Hf Hf O O Hf Hf O Hf Hf O O O O O O O O O O Ce W W O O O O O O O O O O W Ce O W Ce O Ce", "tags": "0001110111010010110000111011001110100011000101001010110000100111100011111221121121211121112222111222211222222112111211222111222222121121121112211111111111111111111111111111", "positions_angstrom": [[0.65, 7.372, 8.555], [7.923, 1.244, 8.784], [8.606, 9.774, 5.771], [1.615, 3.066, 13.031], [3.066, 10.44, 10.717], [7.688, 6.959, 9.935], [7.054, 9.508, 6.214], [6.409, 7.722, 10.576], [8.039, 2.829, 9.134], [5.108, 7.434, 11.501], [3.577, 5.791, 7.146], [5.636, 2.029, 13.178], [9.646, 9.429, 8.079], [1.666, 3.479, 5.219], [8.971, 7.922, 10.073], [0.365, 2.667, 7.317], [0.063, 4.909, 11.639], [2.547, 4.805, 11.155], [6.63, 6.561, 6.949], [2.725, 1.775, 6.841], [2.504, 6.864, 6.547], [7.392, 6.573, 8.394], [5.306, 3.476, 10.688], [0.036, 8.177, 14.521], [8.175, 3.038, 13.989], [6.426, 0.661, 8.521], [5.552, 0.268, 9.802], [9.069, 4.446, 11.298], [10.016, 9.482, 6.511], [9.395, 3.806, 5.446], [9.183, 3.259, 10.186], [8.101, 5.611, 10.734], [5.033, 0.845, 12.261], [0.58, 0.2, 6.328], [5.973, 9.987, 14.47], [1.262, 1.297, 7.33], [8.175, 3.65, 7.759], [7.003, 2.709, 5.52], [6.653, 3.088, 9.925], [3.794, 7.106, 10.584], [0.353, 3.848, 6.17], [1.536, 0.612, 8.759], [5.041, 6.431, 7.238], [4.148, 2.378, 10.357], [3.737, 4.37, 6.4], [2.418, 5.355, 14.951], [5.783, 1.675, 5.829], [3.136, 2.977, 5.835], [5.548, 6.261, 12.515], [4.432, 2.27, 5.102], [9.356, 8.638, 16.855], [7.929, 3.869, 6.173], [3.448, 5.598, 10.092], [1.501, 0.121, 10.294], [6.676, 9.743, 7.787], [6.801, 7.912, 6.044], [5.627, 1.62, 7.464], [6.175, 0.134, 5.388], [4.671, 8.684, 12.458], [0.434, 5.36, 6.787], [0.163, 8.031, 6.094], [10.232, 8.494, 9.268], [0.709, 9.214, 10.319], [5.521, 3.43, 12.31], [0.787, 1.061, 11.374], [0.928, 6.899, 7.0], [2.892, 5.455, 8.578], [7.207, 5.324, 6.062], [4.398, 0.821, 10.77], [1.471, 4.51, 12.321], [4.914, 4.901, 10.101], [3.956, 4.861, 14.893], [6.472, 3.813, 18.337], [1.515, 0.17, 22.885], [10.259, 8.275, 24.895], [4.491, 0.622, 18.742], [7.963, 6.83, 17.143], [3.262, 1.587, 23.368], [5.262, 6.767, 19.181], [5.375, 3.97, 19.969], [6.764, 0.217, 24.84], [2.165, 6.762, 15.761], [10.26, 6.835, 23.372], [6.71, 1.471, 21.19], [1.879, 4.154, 15.957], [0.911, 4.578, 17.85], [5.011, 7.95, 23.081], [7.744, 7.257, 15.076], [5.03, 0.571, 20.779], [8.13, 0.756, 16.081], [5.012, 9.423, 24.47], [8.523, 5.422, 22.886], [3.262, 0.218, 24.841], [8.508, 7.948, 23.084], [9.77, 9.257, 18.811], [4.56, 7.491, 14.827], [10.27, 1.552, 21.046], [6.758, 8.276, 24.898], [5.011, 2.701, 23.078], [6.763, 5.466, 24.84], [5.012, 4.173, 24.469], [3.679, 2.932, 15.906], [7.427, 2.135, 18.421], [10.264, 5.466, 24.845], [3.262, 5.468, 24.843], [3.262, 8.278, 24.896], [8.523, 0.17, 22.886], [1.514, 5.42, 22.886], [10.264, 0.216, 24.843], [8.753, 5.534, 20.495], [4.882, 3.414, 17.249], [8.512, 2.699, 23.083], [3.214, 6.527, 21.175], [6.872, 6.602, 21.119], [4.75, 2.159, 14.491], [1.511, 7.948, 23.085], [1.686, 3.098, 18.908], [1.403, 6.669, 20.224], [3.26, 6.838, 23.37], [6.759, 6.837, 23.372], [1.512, 9.423, 24.471], [5.394, 9.22, 20.593], [7.831, 5.295, 18.511], [0.038, 5.219, 19.504], [5.016, 0.174, 22.885], [10.264, 3.026, 24.892], [8.512, 9.422, 24.47], [6.76, 3.027, 24.894], [1.515, 2.698, 23.081], [1.514, 4.172, 24.47], [8.407, 1.657, 20.11], [3.264, 3.026, 24.895], [2.914, 1.227, 16.606], [1.554, 1.695, 20.219], [6.761, 1.589, 23.37], [10.194, 6.699, 21.342], [1.41, 9.087, 16.916], [8.515, 4.172, 24.47], [4.996, 5.67, 20.801], [8.407, 3.614, 20.474], [6.805, 8.247, 19.685], [10.263, 1.585, 23.369], [5.013, 5.423, 22.884], [6.622, 8.273, 17.672], [8.403, 3.987, 12.691], [0.476, 0.874, 15.893], [2.259, 6.004, 18.423], [2.863, 10.129, 13.996], [8.7, 7.489, 19.126], [9.814, 3.367, 17.142], [6.116, 5.86, 16.66], [1.783, 0.241, 18.925], [6.162, 5.673, 14.424], [3.209, 10.312, 17.789], [9.591, 1.643, 16.639], [1.697, 5.579, 13.545], [3.419, 8.654, 18.594], [10.192, 6.237, 16.806], [9.556, 2.476, 14.59], [9.769, 0.866, 18.346], [3.289, 1.526, 21.196], [9.52, 10.376, 13.461], [7.213, 1.806, 13.482], [0.789, 8.423, 19.654], [8.155, 9.913, 19.828], [4.386, 9.217, 14.242], [0.776, 1.1, 13.487], [7.35, 3.947, 15.038], [0.556, 7.762, 16.112], [4.345, 7.236, 17.291], [4.055, 9.407, 16.31], [8.256, 9.44, 14.724]]}, "structure_after_r2SCAN": {"cell_angstrom": [10.5, 10.5, 30.0], "elements": "O O O O O Si Si O Si Si Si Si O O O O O O Si O O O Si O Si Si O Si Si O O O O O O Si O O O O Si O O O O Si Si Si O O O Si Si Si O O O O O O O Si O O O Si O O Si Si O O Hf O O O Hf Hf O O O O Hf O O Hf O O Hf O Hf O O O Hf O O O O O Hf Hf O O O O O O O Hf O O O O O O O Hf Hf Hf Hf O O O O O Hf O O Hf Hf O O Hf Hf O O Hf Hf O Hf Hf O O O O O O O O O O Ce W W O O O O O O O O O O W Ce O W Ce O Ce", "tags": "0001110111010010110000111011001110100011000101001010110000100111100011111221121121211121112222111222211222222112111211222111222222121121121112211111111111111111111111111111", "positions_angstrom": [[0.65, 7.372, 8.555], [7.923, 1.244, 8.784], [8.606, 9.774, 5.771], [1.451, 3.213, 13.039], [3.109, 10.422, 10.661], [7.653, 6.985, 9.935], [7.054, 9.508, 6.214], [6.382, 7.765, 10.58], [8.036, 2.83, 9.125], [5.076, 7.513, 11.523], [3.577, 5.791, 7.146], [5.546, 2.154, 13.182], [9.646, 9.429, 8.079], [1.666, 3.479, 5.219], [8.956, 7.927, 10.07], [0.365, 2.667, 7.317], [0.027, 5.053, 11.545], [2.537, 4.849, 11.163], [6.63, 6.561, 6.949], [2.725, 1.775, 6.841], [2.504, 6.864, 6.547], [7.392, 6.573, 8.394], [5.296, 3.509, 10.639], [-0.039, 8.562, 14.556], [8.099, 3.182, 13.985], [6.426, 0.661, 8.521], [5.594, 0.295, 9.838], [9.058, 4.492, 11.24], [10.016, 9.482, 6.511], [9.395, 3.806, 5.446], [9.197, 3.298, 10.141], [8.033, 5.631, 10.737], [4.966, 0.933, 12.285], [0.58, 0.2, 6.328], [5.929, 10.178, 14.452], [1.262, 1.297, 7.33], [8.175, 3.65, 7.759], [7.003, 2.709, 5.52], [6.646, 3.109, 9.893], [3.773, 7.144, 10.6], [0.353, 3.848, 6.17], [1.536, 0.612, 8.759], [5.041, 6.431, 7.238], [4.144, 2.4, 10.306], [3.737, 4.37, 6.4], [2.315, 5.606, 14.918], [5.783, 1.675, 5.829], [3.136, 2.977, 5.835], [5.513, 6.352, 12.549], [4.432, 2.27, 5.102], [9.321, 8.969, 16.909], [7.929, 3.869, 6.173], [3.44, 5.635, 10.094], [1.535, 0.112, 10.296], [6.676, 9.743, 7.787], [6.801, 7.912, 6.044], [5.627, 1.62, 7.464], [6.175, 0.134, 5.388], [4.647, 8.772, 12.482], [0.434, 5.36, 6.787], [0.163, 8.031, 6.094], [10.228, 8.494, 9.271], [0.7, 9.229, 10.322], [5.5, 3.502, 12.252], [0.892, 1.048, 11.434], [0.928, 6.899, 7.0], [2.892, 5.455, 8.578], [7.207, 5.324, 6.062], [4.403, 0.856, 10.761], [1.4, 4.648, 12.291], [4.906, 4.941, 10.072], [3.86, 5.122, 14.846], [6.373, 4.206, 18.29], [1.415, 0.614, 22.88], [10.159, 8.72, 24.89], [4.452, 1.003, 18.69], [7.908, 7.159, 17.201], [3.162, 2.031, 23.364], [5.161, 7.118, 19.175], [5.27, 4.362, 19.913], [6.663, 0.661, 24.835], [2.052, 7.032, 15.675], [10.16, 7.28, 23.367], [6.598, 1.899, 21.171], [1.797, 4.444, 15.97], [0.816, 4.917, 17.886], [4.91, 8.394, 23.077], [7.65, 7.594, 15.127], [4.932, 0.98, 20.784], [7.982, 1.006, 16.197], [4.911, 9.867, 24.465], [8.422, 5.866, 22.881], [3.161, 0.662, 24.837], [8.408, 8.392, 23.079], [9.654, 9.594, 18.874], [4.509, 7.7, 14.883], [10.171, 1.947, 21.059], [6.657, 8.72, 24.893], [4.911, 3.145, 23.073], [6.663, 5.91, 24.836], [4.911, 4.617, 24.464], [3.582, 3.204, 15.862], [7.429, 2.577, 18.394], [10.164, 5.911, 24.84], [3.161, 5.912, 24.838], [3.162, 8.722, 24.891], [8.422, 0.614, 22.881], [1.414, 5.864, 22.881], [10.163, 0.66, 24.838], [8.656, 5.927, 20.544], [4.835, 3.663, 17.158], [8.412, 3.143, 23.078], [3.134, 6.913, 21.16], [6.759, 7.01, 21.12], [4.6, 2.359, 14.443], [1.411, 8.392, 23.08], [1.607, 3.458, 18.958], [1.309, 7.033, 20.252], [3.16, 7.282, 23.366], [6.659, 7.281, 23.367], [1.412, 9.867, 24.466], [5.278, 9.625, 20.572], [7.776, 5.64, 18.542], [-0.046, 5.591, 19.526], [4.916, 0.618, 22.88], [10.163, 3.47, 24.888], [8.412, 9.866, 24.466], [6.66, 3.471, 24.89], [1.414, 3.143, 23.077], [1.414, 4.616, 24.466], [8.318, 2.066, 20.137], [3.164, 3.47, 24.89], [2.78, 1.52, 16.548], [1.46, 2.041, 20.247], [6.66, 2.033, 23.365], [10.094, 7.13, 21.334], [1.459, 9.344, 16.9], [8.415, 4.616, 24.465], [4.903, 6.034, 20.81], [8.33, 4.005, 20.519], [6.69, 8.643, 19.698], [10.163, 2.029, 23.364], [4.912, 5.867, 22.879], [6.541, 8.594, 17.674], [8.464, 3.94, 12.616], [0.279, 0.999, 15.93], [2.175, 6.376, 18.4], [2.791, 10.268, 13.95], [8.592, 7.842, 19.157], [9.809, 3.63, 17.139], [6.073, 6.086, 16.734], [1.776, 0.611, 18.92], [6.073, 5.927, 14.517], [3.162, 10.668, 17.778], [9.474, 1.906, 16.692], [1.611, 5.745, 13.488], [3.417, 9.02, 18.607], [10.099, 6.56, 16.817], [9.448, 2.646, 14.676], [9.71, 1.186, 18.418], [3.201, 1.942, 21.189], [9.362, 10.655, 13.415], [7.106, 1.939, 13.578], [0.726, 8.781, 19.628], [8.025, 10.276, 19.849], [4.335, 9.41, 14.254], [0.702, 1.224, 13.531], [7.295, 4.197, 14.948], [0.501, 8.081, 16.133], [4.224, 7.553, 17.331], [4.027, 9.715, 16.27], [8.178, 9.751, 14.806]]}, "run_times": ["melt and quench of 2 cells with the learned potential PET-MAD, 64 runs (172 atoms): 3,196 to 5,453 s each on 4 vCPUs (AMD EPYC).", "r²SCAN relaxation, 128 runs (172 atoms): 432 to 8,788 s each on 16 vCPUs (AMD EPYC, Intel Xeon).", "HSE06 single point, 4 runs (172 atoms): 599 to 1,943 s each on 16 vCPUs (AMD EPYC, Intel Xeon)."]}